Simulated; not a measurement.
{"formula": "La2Ce3AcN6", "space_group": "C2/m", "property": "Bader charges", "method": {"name": "r²SCAN, with Bader's analysis of the density", "program": "our DFT code", "known_error": "In our tests on over 100 crystals, our DFT code's and VASP's mean charges of an element differed by 0.01 e in the median, and by about 0.3 e at most, in perchlorates, where our DFT code's match a calculation with all the electrons."}, "notes": ["A Bader charge is not an oxidation state: in a salt it's usually smaller, and in an alloy it also counts how the atoms share the space.", "Our own script averages the atoms' charges, and gives any maximum of the density on a bond between two like atoms of a non-metal or metalloid to those atoms.", "Electrons between the atoms, as in an electride, count as an atom's unless the density has a maximum there.", "The values leave out spin–orbit coupling.", "The remaining notes are on the crystal's structure and ground state.", "r²SCAN leaves the 4f electron of trivalent Ce at the Fermi level, which can make an insulator a metal. A partly filled 4f shell has several states in r²SCAN, and a calculation can end in one that is up to 0.1 eV per atom above the lowest.", "r²SCAN can give a metal moments that are too large, or that the real one lacks, and can choose the wrong order."], "caution": "The crystal's structure or ground state is in some doubt; see the notes after the results.", "values": {"mean_charges_e": {"La": 1.69, "Ce": 1.86, "Ac": 1.78, "N": -1.79}, "mean_basin_volumes_Å3": {"La": 20.2, "Ce": 18.1, "Ac": 22.9, "N": 15.8}}, "structure": {"cell": {"a": 16.097, "b": 3.674, "c": 7.389, "beta": 103.64}, "sites": [["La", "4i", 0.3321, 0, 0.164], ["Ce", "2a", 0, 0, 0], ["Ce", "4i", 0.3314, 0, 0.6677], ["Ac", "2c", 0, 0, 0.5], ["N", "4i", 0.1639, 0, 0.0924], ["N", "4i", 0.1742, 0, 0.5754], ["N", "4i", 0.4961, 0, 0.7703]], "relaxed_in": "r²SCAN", "starting_structure": "a calculated one from the Alexandria database"}, "ground_state": {"method": "r²SCAN", "program": "our DFT code", "energy_above_hull_meV_per_atom": 12, "magnetic_order": "antiferromagnetic", "kind_of_order_is_decided_in_this_method": false}, "notes_on_the_results": {"notes": ["The remaining notes are on the crystal's structure and ground state.", "The magnetic order is undecided, since the lowest states are too close to rank with confidence."]}, "run_times": {"this_property": ["Our DFT code, r²SCAN single point with Bader charges (24 atoms, 225 k-points, spin-polarised): 97 s on 16 vCPUs (AMD EPYC)."]}}